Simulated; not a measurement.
{"formula": "YCuSnTe3", "space_group": "Pnma", "property": "effective masses", "method": {"name": "r²SCAN+rVV10 without spin–orbit coupling or phonons, as the bare bands' conductivity masses, averaged over each edge's carriers at 300 K", "program": "The DFT code and BoltzTraP2 26.3.1", "known_error": "In our tests against HSE06 with spin–orbit coupling, r²SCAN's mean masses were 8% off for the electrons of 12 semiconductors and 13% off for the holes of nine, which were mostly too light."}, "notes": ["A carrier's mass is the harmonic mean over directions.", "The distance to the next band is the least at one k-point, among the states within 0.1 eV of the edge.", "Spin–orbit coupling on its heavy atoms can change the masses markedly.", "Coordinates of k are in the reciprocal axes of the conventional cell.", "The remaining notes are on the crystal's structure and ground state.", "r²SCAN+rVV10 puts Cu's and Ag's filled d levels too high, so such a compound's gap is typically 0.6 to 1.1 eV too narrow, and can close.", "With spin–orbit coupling a gap in r²SCAN+rVV10 is usually too narrow, so it needn't be nearer the real one than the gap without."], "caution": "The crystal's structure or ground state is in some doubt; see the notes after the results.", "structure": {"cell": {"a": 11.144, "b": 4.245, "c": 14.332}, "sites": [["Y", "4c", 0.0266, 0.25, 0.2397], ["Cu", "4c", 0.2395, 0.25, 0.7244], ["Sn", "4c", 0.292, 0.25, 0.0022], ["Te", "4c", 0.0469, 0.25, 0.6119], ["Te", "4c", 0.2695, 0.25, 0.336], ["Te", "4c", 0.4059, 0.25, 0.5992]], "relaxed_in": "r²SCAN+rVV10", "starting_structure": "a calculated one from the Open Quantum Materials Database"}, "values": {"electron_mass_mₑ": 0.49, "electron_masses_by_direction_mₑ": {"along c": 0.41, "along b": 0.44, "along a": 0.69}, "electron_density_of_states_mass_mₑ": 1.3, "effective_density_of_conduction_states_at_300_K_per_cm3": 3.6e+19, "conduction_bottom_at": "zone-boundary point k = (0, 0.5, 0.5)", "distance_to_the_next_conduction_band_eV": 0.0, "hole_mass_mₑ": 0.59, "hole_masses_by_direction_mₑ": {"along b": 0.35, "along c": 0.78, "along a": 1.0}, "hole_density_of_states_mass_mₑ": 1.8, "effective_density_of_valence_states_at_300_K_per_cm3": 5.8e+19, "valence_top_at": "Γ", "distance_to_the_next_valence_band_eV": 0.01}, "ground_state": {"method": "r²SCAN+rVV10", "program": "dft", "energy_above_hull_meV_per_atom": 46, "magnetic_order": "none"}, "notes_on_the_results": {"notes": ["Two bands meet at the conduction bottom, to within 5 meV.", "The remaining notes are on the crystal's structure and ground state.", "The ground state's band edges weren't searched for again with spin–orbit coupling, so its gap with that may be too wide."]}, "run_times": {"this_property": ["r²SCAN+rVV10 single point with band energies, 7 runs (24 atoms, 40 k-points): from 6 s (bands at 1 k-point) to 2.6 min (bands at 256 k-points) on 16 vCPUs, summing to 8.6 min.", "BoltzTraP2, band interpolation and Boltzmann transport (24 atoms, 12 bands, 653 irreducible k-points): 8 s on 4 vCPUs (AMD EPYC).", "Together these used 2.3 vCPU-hours."]}}